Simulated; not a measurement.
{"reaction": "LaCl2(NMe2) → LaCl2 + NMe2", "what": "Loss of NMe2 from dichloro(dimethylamido)lanthanum as a radical, in the gas", "ligands": {"NMe2": "dimethylamido"}, "about": "Each species is calculated as one uncharged molecule in vacuum, in its lowest form found, whatever its form in a real solid, liquid or vapour. Molecules are chosen to fill series, and some have never been made.", "series": ["Loss of NMe2 from MCl2(NMe2) as a radical, in the gas", "Loss of X from LaCl2X as a radical, in the gas", "Loss of NMe2 from La(NMe2)Z2 as a radical, in the gas"], "method": {"program": "The DFT code, in Gaussian basis sets, with all electrons and scalar relativity (X2C).", "structures": "Shapes, conformers and spins were searched with the learned potential OrbMol-v2. The lowest few of each spin were then relaxed in PBE0-D3(BJ), which also gave the harmonic vibrations. That used x2c-TZVPPall on C and H, and the energies' basis on other atoms.", "energies": "Single points on those structures, each with a search for lower electronic states, in x2c-TZVPPall (quadruple zeta from K on) with added diffuse functions, and with no counterpoise correction. Open shells are unrestricted, and so is a singlet where that lowers it. Each species has the spin that is lowest in ωB97M-V, which is the main method. ωB97M(2) is a double hybrid. Its second-order term can fail badly for a partly filled d shell, above all in the first row.", "CCSD(T)": "On restricted Hartree–Fock orbitals, in x2c-TZVPPall, plus MP2's change on going to x2c-QZVPPall with added diffuse functions. Hf to Hg instead have cc-pwCVTZ-PP and cc-pwCVQZ-PP, with core potentials. The valence is correlated, with any shells just under it, and the rest is frozen. It isn't extrapolated to a complete basis.", "thermal_terms": "An ideal gas at 1 bar, of rigid rotors with PBE0-D3(BJ)'s unscaled harmonic vibrations. The entropy of modes under about 100 cm⁻¹ is damped by Grimme's formula. Only one conformer counts, so entropies and free energies of floppy molecules are rough. All the methods share these terms, and the spin–orbit shift.", "charges_and_bond_orders": "Intrinsic charges and spin populations come from the DFT code's own form of intrinsic atomic orbitals, and bond orders are Wiberg–Mayer indices in similar orbitals.", "spin_orbit_coupling": "Its shift is that of self-consistent two-component PBE0, in a triple-zeta basis with spin–orbit core potentials on heavy atoms. A light degenerate radical has its first-order lowering instead, and a free F, Cl or Br atom has its hydride's shift plus that lowering (an atom's from the DFT code's built-in PBE atom)."}, "check_against_measurements": "This reaction counts as unchecked, as the check had too few cases like it. On 30 measured transition metals' bond enthalpies (nearly all to F, Cl or methyl, and none of them to Zr or Hf), ωB97M-V is off by a mean of 18 kJ/mol (4.8%), and passes the marks that were set beforehand.", "check_of_the_search": "Of 139 random reactions that were searched again, with 2.5 times the effort and other random starts, 0 of 263 species and 2 of 32 saddles came out over 4 kJ/mol lower. The largest fall in a barrier was 41 kJ/mol (13%). The reaction enthalpies moved by a mean of 0.1 kJ/mol (0.04%). That leaves out 1 whose repeat hadn't ended.", "products_less_reactants": {"enthalpy_at_298_K_kJ_per_mol": {"ωB97M-V": 372.8, "PBE0-D3(BJ)": 355.8, "r²SCAN-D4": 346.0, "ωB97M(2)": 367.7, "CCSD(T)": 366.8}, "agreement": "The 5 values agree on its sign. They span 27 kJ/mol, or 7% of ωB97M-V's.", "its_parts_kJ_per_mol": {"ωB97M-V electronic energy": 381.9, "spin–orbit shift": 0.0, "PBE0-D3(BJ) zero-point energy": -9.0, "heating to 298 K": -0.1}, "PBE0-D3(BJ)_entropy_at_298_K_J_per_mol_K": 171, "ωB97M-V_Gibbs_energy_at_1_bar_kJ_per_mol": {"298 K": 322, "500 K": 285, "700 K": 249}, "D3(BJ)_dispersion's_part_of_PBE0's_value_kJ_per_mol": 9.0}, "the_broken_bond_in_PBE0-D3(BJ)": {"ligand": "NMe2", "distances_Å": {"La–N": 2.192}, "bond_order": 1.12, "relaxed_force_constant_N_per_m": 224, "ligand's_intrinsic_charge_e": -0.25, "ligand's_Bader_charge_e": -0.56, "electronic_energy_to_part_the_unrelaxed_fragments_kJ_per_mol": 372, "their_relaxation_afterwards_kJ_per_mol": {"the rest": -7, "the ligand": -2}}, "ceilings_on_the_rate": {"method": "A rough ceiling, as no path was searched: the equilibrium constant, times the rate at which the two products would rejoin if every collision of hard spheres 5 Å across did so, and at most kT/h. A barrier to rejoining, a change of spin or the need to line up makes the real rate lower, perhaps by powers of ten. It's the forward rate alone, in the high-pressure limit, so a small molecule at a reactor's pressure can be far slower, and a surface far faster. The rates aren't checked against measurements, and an error of 10 kJ/mol changes one 8-fold at 300 °C. The methods share their entropies, whose error can be tenfold too, and isn't in the spread.", "200 °C": {"log10_of_the_rate_per_s": {"ωB97M-V": -22.2, "PBE0-D3(BJ)": -20.4, "r²SCAN-D4": -19.3, "ωB97M(2)": -21.7, "CCSD(T)": -21.6}, "spread_across_methods_in_powers_of_ten": 3.0, "in_ωB97M-V": {"set_by": "the products' parting", "ΔH_kJ_per_mol": 371, "log10_of_the_prefactor_of_exp(−ΔH/RT)_per_s": 18.7}}, "300 °C": {"log10_of_the_rate_per_s": {"ωB97M-V": -15.0, "PBE0-D3(BJ)": -13.5, "r²SCAN-D4": -12.6, "ωB97M(2)": -14.6, "CCSD(T)": -14.5}, "spread_across_methods_in_powers_of_ten": 2.4, "in_ωB97M-V": {"set_by": "the products' parting", "ΔH_kJ_per_mol": 370, "log10_of_the_prefactor_of_exp(−ΔH/RT)_per_s": 18.6}}, "400 °C": {"log10_of_the_rate_per_s": {"ωB97M-V": -10.0, "PBE0-D3(BJ)": -8.7, "r²SCAN-D4": -7.9, "ωB97M(2)": -9.6, "CCSD(T)": -9.5}, "spread_across_methods_in_powers_of_ten": 2.1, "in_ωB97M-V": {"set_by": "the products' parting", "ΔH_kJ_per_mol": 368, "log10_of_the_prefactor_of_exp(−ΔH/RT)_per_s": 18.6}}}, "species": [{"species": "LaCl2(NMe2)", "name": "dichloro(dimethylamido)lanthanum", "formula": "C2H6Cl2LaN", "spin": "singlet", "starts_relaxed": {"by the learned potential": 24, "by DFT, until clearly higher": 1}, "in_PBE0-D3(BJ)": {"bonds_to_the_centre": [{"ligand": "Cl", "count": 2, "distances_Å": {"La–Cl": 2.623}, "bond_order": 0.91, "relaxed_force_constant_N_per_m": 142, "ligand's_intrinsic_charge_e": -0.46}, {"ligand": "NMe2", "count": 1, "distances_Å": {"La–N": 2.192}, "bond_order": 1.12, "relaxed_force_constant_N_per_m": 224, "ligand's_intrinsic_charge_e": -0.25}], "angles_degrees": {"Cl–La–Cl": [129], "Cl–La–N": [116]}, "centre's_charge_e": {"intrinsic": 1.17, "Bader": 2.06}, "dipole_moment_D": 3.7, "highest_filled_level_eV": -6.73, "orbital_gap_eV": 4.78, "zero_point_energy_kJ_per_mol": 216.0, "entropy_at_298_K_J_per_mol_K": 426, "strongest_harmonic_infrared_bands_[cm⁻¹,km/mol]": [[308, 145], [963, 134], [2974, 186], [3017, 78], [3061, 66]], "atoms_Å": "La 0.000 0.000 0.000; Cl 0.337 1.915 1.761; Cl -2.228 -1.179 -0.723; C 1.816 -1.686 -2.061; N 1.810 -0.662 -1.044; C 3.118 -0.112 -0.785; H 2.452 -2.538 -1.783; H 2.181 -1.307 -3.025; H 0.804 -2.075 -2.226; H 3.068 0.661 -0.009; H 3.555 0.353 -1.680; H 3.826 -0.878 -0.437"}}, {"species": "LaCl2", "name": "lanthanum dichloride", "formula": "Cl2La", "spin": "doublet", "⟨S²⟩_in_ωB97M-V": 0.751, "starts_relaxed": {"by the learned potential": 8, "by DFT, until clearly higher": 3}, "in_PBE0-D3(BJ)": {"bonds_to_the_centre": [{"ligand": "Cl", "count": 2, "distances_Å": {"La–Cl": 2.543}, "bond_order": 1.11, "relaxed_force_constant_N_per_m": 169, "ligand's_intrinsic_charge_e": -0.36}], "angles_degrees": {"Cl–La–Cl": [116]}, "centre's_charge_e": {"intrinsic": 0.72, "Bader": 1.41}, "centre's_intrinsic_spin_population": 1.02, "dipole_moment_D": 4.86, "highest_filled_level_eV": -4.35, "orbital_gap_eV": 2.19, "zero_point_energy_kJ_per_mol": 4.2, "entropy_at_298_K_J_per_mol_K": 317, "strongest_harmonic_infrared_bands_[cm⁻¹,km/mol]": [[323, 160]], "atoms_Å": "La 0.000 0.000 0.000; Cl -2.368 -0.686 0.623; Cl 1.252 -1.591 -1.539"}}, {"species": "NMe2", "name": "dimethylaminyl radical", "formula": "C2H6N", "smiles": "C[N]C", "spin": "doublet", "⟨S²⟩_in_ωB97M-V": 0.754}], "run_times": ["search over shapes, conformers and spins, with the learned potential OrbMol-v2, 3 runs (3 to 12 atoms): 11 to 40 s each on 4 vCPUs (AMD EPYC).", "PBE0-D3(BJ) relaxations and vibrations, in the DFT code (12 atoms): 252 s on 8 vCPUs (AMD EPYC).", "single points in four functionals, with PBE0's charges and bond orders, in the DFT code (12 atoms): 140 s on 8 vCPUs (AMD EPYC).", "PBE0-D3(BJ) relaxations and vibrations, in the DFT code, 2 runs (3 to 9 atoms): 16 to 355 s each on 4 vCPUs (AMD EPYC).", "single points in four functionals, with PBE0's charges and bond orders, in the DFT code, 2 runs (3 to 9 atoms): 31 to 116 s each on 4 vCPUs (AMD EPYC).", "PBE0 single points without and with spin–orbit coupling, in the DFT code, 3 runs (3 to 12 atoms): 18 to 23 s each on 4 vCPUs (AMD EPYC).", "CCSD(T) in a triple-zeta basis, and MP2 in a quadruple-zeta one, in the DFT code (12 atoms): 153 s on 16 vCPUs (AMD EPYC).", "CCSD(T) in a triple-zeta basis, and MP2 in a quadruple-zeta one, in the DFT code, 2 runs (3 to 9 atoms): 28 to 99 s each on 8 vCPUs (AMD EPYC).", "PBE0-D3(BJ) single points of the two unrelaxed fragments, in the DFT code (3 atoms): 24 s on 4 vCPUs (Intel Xeon)."]}